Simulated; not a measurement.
{"formula": "V2Ni9Ga", "space_group": "P4/mmm", "property": "optical response and colour of a metal", "method": {"name": "r²SCAN", "program": "dft", "known_error": "In our tests on 21 metals, its reflectance near 633 nm missed the measured one by 4 percentage points in the median, but by 19 to 28 in copper, TiN and AuAl₂, and in an earlier test by 38 in VN."}, "notes": ["The spectrum is that of independent particles, without local fields or spin–orbit coupling. The free electrons' damping isn't calculated, but taken as 0.1 eV. The transitions between bands are smeared by 0.1 eV, and their lifetimes, which would smooth peaks and dips, are left out.", "A reflectance is a flat surface's at normal incidence, and the colour is that of its mirror reflection in daylight. They and ε are means over polarisations. The film is free-standing and has that mean ε, and the sunlight is AM1.5G. The sphere is far smaller than the wavelength, and a value for a range is a mean over photon energy.", "These are the figures of the magnetic order that is given, and can change much with that order. The plasma energy and colour can be far off if the moments are false.", "The lowest plasmon is taken as the first energy at which ε₁ rises through zero with an ε₂ under 2, or under 5 if that zero is sharp. The strongest peak of energy loss can lie far higher. Over 8 eV ε₁ often grazes zero, so the plasmon can be many eV wide, and another zero could have counted. Its energy hasn't been tested against measurement."], "caution": "The crystal's structure or ground state is in some doubt; see the notes after the results.", "structure": {"cell": {"a": 3.521, "c": 10.579}, "sites": [["V", "2g", 0, 0, 0.3305], ["Ni", "1c", 0.5, 0.5, 0], ["Ni", "2e", 0, 0.5, 0.5], ["Ni", "2h", 0.5, 0.5, 0.3352], ["Ni", "4i", 0, 0.5, 0.1711], ["Ga", "1a", 0, 0, 0]], "relaxed_in": "r²SCAN", "starting_structure": "a calculated one from the Alexandria database"}, "values": {"unscreened_plasma_energy_of_free_electrons_eV": 2.48, "least_unscreened_plasma_energy_over_polarisations_eV": 1.92, "polarisation_of_plasmon_and_onset": "across c", "lowest_plasmon_eV": 13.08, "interband_onset_eV": null, "reflectance_percent": {"450 nm": 67, "550 nm": 68, "633 nm": 70, "650 nm": 70}, "permittivity_at_633_nm": {"ε1": -12, "ε2": 42}, "interband_ε2": {"0.5 eV": 39, "0.75 eV": 60, "1 eV": 58, "1.25 eV": 59, "1.5 eV": 60, "2 eV": 39, "3 eV": 17, "5 eV": 6.5}, "plasmonic_quality_−ε1/ε2_at_633_nm": 0.29, "colour_CIELAB": {"L*": 86, "a*": 1, "b*": 1, "C*": 1}, "sunlight_absorbed_by_an_opaque_piece_percent": 33, "daylight_through_a_10_nm_film_percent": 11, "width_of_hyperbolic_range_eV": 0.0, "absorption_of_a_small_sphere_in_water_um2_per_um3": {"400 to 700 nm": 9.5, "700 to 1350 nm": 2.1}, "mean_interband_ε2_from_800_to_2500_nm": 57}, "ground_state": {"method": "r²SCAN", "program": "dft", "energy_above_hull_meV_per_atom": 23, "magnetic_order": "ferromagnetic", "kind_of_order_is_decided_in_this_method": false}, "notes_on_the_results": {"notes": ["The free electrons' plasma energy is 2.48 eV (2.7 across c and 1.9 along c). The plasmon is given for light polarised across c, where the crystal conducts best. That polarisation's ε₁ first rises through zero at 0.33 eV, but with an ε₂ of 67 that is too damped to count as a plasmon. The lowest zero that is sharp, or has little loss, is the plasmon at 13.08 eV.", "Up to 8 eV, the mean ε₂ of the transitions between bands has local peaks of 61 at 1.5 eV and 6.6 at 6.6 eV. For light polarised across c, the ε₂ of the transitions between bands is already over 1 at 0.3 eV, the lowest energy that is looked at, so no onset is given. A clear window, in which it stays under 1 just above the plasmon, is looked for only where the plasmon lies under 5 eV.", "The absorption of a small sphere of it in water has no strong, clear peak between 0.5 and 5 eV, but rises to 83 μm² per μm³ by 5 eV. The sphere's plasmon needs ε₁ near −3.5 and a small ε₂.", "From 1.62 eV to 1.74 eV, ε₁ is negative for one polarisation and positive for another. But to count as hyperbolic it has to be larger in size than ε₂ in both, and no such range is 0.05 eV wide. Within that stretch it comes nearest at 1.66 eV, where ε is −6.6 + 64i across c and 5.8 + 57i along c.", "The remaining notes are on the crystal's structure and ground state.", "The magnetic order is undecided, since the lowest states are too close to rank with confidence. DFT often gives a metal weak moments that the real one lacks, so this one's may not be real."]}, "run_times": {"this_property": ["r²SCAN single point with independent-particle optics (12 atoms, 800 k-points, 400-point k-mesh for the optics, 202 bands, k·p interpolation between the k-points, spin-polarised): 2.8 min on 16 vCPUs (Intel Xeon)."]}}